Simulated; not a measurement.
{"formula": "TiTeSe4", "space_group": "Imma", "property": "Seebeck coefficient against doping and temperature", "of": {"carriers": "holes"}, "method": {"name": "Boltzmann equation at a constant relaxation time, on HSE06's bands with spin–orbit coupling, as our own script fitted them to its levels and r²SCAN's", "program": "The DFT code and BoltzTraP2 26.3.1", "known_error": "In our tests on 16 doped crystals with gaps under 1 eV in r²SCAN, it missed 66 measured coefficients by 20 μV/K in the median, and nine in ten by under 70."}, "notes": ["BoltzTraP2 interpolated the bands from 336 k-points that symmetry leaves distinct, and misses further points near the edges by about 5 meV.", "The undoped values hang on the gap, and the coefficient above all on the assumption that electrons and holes have the same relaxation time. At 300 K they hold only for a perfect crystal, since a real one's defects can outnumber so few carriers.", "Each mass is that of one parabolic band with as many holes and the same conductivity or Seebeck coefficient. Those are of the holes alone, and count the undoped crystal's own among them.", "The values without an axis are for grains of all orientations side by side.", "While one sign of carrier conducts, the coefficient depends on how the relaxation time changes with energy, and not on its length. The second set of values has scattering in proportion to the density of states, which in doped crystals missed measurements by more, nearly always falling short, and sometimes had the wrong sign.", "Doping only moves the Fermi level in the static crystal's bands, which is crude at 10²¹ per cm³. Phonon drag and polarons are left out, and whether the crystal can be so doped or so heated isn't calculated."], "caution": "Some of these results are doubtful; see the notes after them.", "structure": {"cell": {"a": 7.315, "b": 7.739, "c": 10.918}, "sites": [["Ti", "4c", 0.25, 0.25, 0.25], ["Te", "4a", 0, 0, 0], ["Se", "8h", 0, 0.0144, 0.2514], ["Se", "8i", 0.2292, 0.25, 0.4861]], "relaxed_in": "r²SCAN+rVV10", "starting_structure": "a calculated one from the Alexandria database"}, "values": {"net_doping_per_cm3": [1e+18, 1e+19, 1e+20, 1e+21], "seebeck_coefficient_microvolt_per_K": {"300 K": [246, 94, 58, null], "600 K": [326, 188, 112, null], "900 K": [181, 245, 161, null]}, "seebeck_coefficient_with_scattering_by_density_of_states_microvolt_per_K": {"300 K": [186, 39, -12, null], "600 K": [266, 95, -8, null], "900 K": [215, 146, 16, null]}, "seebeck_coefficient_by_axis_microvolt_per_K": {"a": {"300 K": [248, 98, 53, null], "600 K": [300, 190, 101, null], "900 K": [48, 211, 149, null]}, "b": {"300 K": [241, 90, 76, null], "600 K": [314, 194, 141, null], "900 K": [163, 263, 194, null]}, "c": {"300 K": [247, 94, 54, null], "600 K": [343, 185, 106, null], "900 K": [275, 256, 152, null]}}, "conductivity_over_relaxation_time_1e18_per_ohm_m_s": {"300 K": [0.19, 1.6, 9.1, null], "600 K": [0.17, 1.3, 8.6, null], "900 K": [0.57, 1.2, 7.6, null]}, "conductivity_over_relaxation_time_by_axis_1e18_per_ohm_m_s": {"a": {"300 K": [0.15, 1.3, 7.5, null], "600 K": [0.14, 1.1, 6.8, null], "900 K": [0.53, 0.97, 5.8, null]}, "b": {"300 K": [0.11, 0.89, 5.3, null], "600 K": [0.096, 0.75, 5.5, null], "900 K": [0.36, 0.73, 5.2, null]}, "c": {"300 K": [0.32, 2.7, 14, null], "600 K": [0.27, 2.2, 14, null], "900 K": [0.82, 1.9, 12, null]}}, "undoped_seebeck_coefficient_microvolt_per_K": {"300 K": 313, "600 K": 190, "900 K": 153}, "undoped_seebeck_coefficient_with_scattering_by_density_of_states_microvolt_per_K": {"300 K": 743, "600 K": 360, "900 K": 224}, "undoped_seebeck_coefficient_by_axis_microvolt_per_K": {"a": {"300 K": 55, "600 K": 5, "900 K": 3}, "b": {"300 K": 24, "600 K": 100, "900 K": 128}, "c": {"300 K": 654, "600 K": 359, "900 K": 268}}, "undoped_conductivity_over_relaxation_time_1e18_per_ohm_m_s": {"300 K": 0.00022, "600 K": 0.061, "900 K": 0.53}, "undoped_conductivity_over_relaxation_time_by_axis_1e18_per_ohm_m_s": {"a": {"300 K": 0.0002, "600 K": 0.059, "900 K": 0.51}, "b": {"300 K": 0.00016, "600 K": 0.039, "900 K": 0.33}, "c": {"300 K": 0.00029, "600 K": 0.086, "900 K": 0.73}}, "undoped_carriers_of_each_sign_per_cm3": {"300 K": 800000000000000.0, "600 K": 3.1e+17, "900 K": 3.8e+18}, "fermi_level_below_the_valence_band_top_eV": {"300 K": [0.0, 0.1, 0.3, null], "600 K": [-0.08, 0.06, 0.27, null], "900 K": [-0.08, 0.0, 0.22, null]}, "conductivity_mass_in_electron_masses": {"300 K": [0.15, 0.18, 0.31, null], "600 K": [0.19, 0.21, 0.33, null], "900 K": [0.26, 0.27, 0.37, null]}, "seebeck_mass_in_electron_masses": {"300 K": [0.14, 0.16, 0.43, null], "600 K": [0.18, 0.2, 0.44, null], "900 K": [0.27, 0.29, 0.49, null]}, "highest_power_factor_over_relaxation_time_1e10_W_per_m_K2_s": {"300 K": 4.9, "600 K": 15, "900 K": 26}, "doping_at_that_power_factor_per_cm3": {"300 K": 3e+20, "600 K": 3e+20, "900 K": 4e+20}, "seebeck_coefficient_at_that_power_factor_microvolt_per_K": {"300 K": 49, "600 K": 86, "900 K": 111}, "with_a_coefficient_of_at_least_100_microvolt_per_K": {"highest_power_factor_over_relaxation_time_1e10_W_per_m_K2_s": {"300 K": 1.5, "600 K": 14}, "doping_at_that_power_factor_per_cm3": {"300 K": 5e+18, "600 K": 2e+20}, "seebeck_coefficient_at_that_power_factor_microvolt_per_K": {"300 K": 136, "600 K": 100}}, "gap_of_these_bands_eV": 0.45}, "ground_state": {"method": "r²SCAN+rVV10", "program": "dft", "energy_above_hull_meV_per_atom": 25, "magnetic_order": "none"}, "notes_on_the_results": {"notes": ["The bands are r²SCAN's, corrected by a fit to HSE06's own levels at 48 k-points. Near the edges the fit misses a point that is left out of it by about 9 meV, on average.", "The bands have a gap of 0.45 eV, against a gap of 0.16 eV in r²SCAN with spin–orbit coupling.", "Within 0.3 eV of their top, the valence bands have maxima at the zone-boundary point k = (0, 0, 1) (one valley). Here k is in the reciprocal axes of the conventional cell. Near the conduction band's bottom the fit misses one of HSE06's own levels by 43 meV. Valleys with a barrier of under 15 meV between them count as one.", "The undoped crystal's own electrons and holes change the coefficient by 10 μV/K or more up to 10¹⁸ per cm³ at 600 K and up to 10¹⁹ at 900 K, and the second set's often at heavier doping and lower temperature too. Those values hang on the gap, and on giving electrons and holes the same relaxation time.", "A null Seebeck coefficient at one doping is where the Fermi level would lie over 0.5 eV beyond the gap, which wasn't calculated.", "The highest power factor is sought among the dopings of 10¹⁷ to 10²¹ per cm³ that give the coefficient the carriers' own sign, and leave the Fermi level within 0.5 eV of the gap. At 300 and 600 K its coefficient is under 100 μV/K in size, so the carriers' own conduction of heat would leave a poor thermoelectric.", "The remaining notes are on the crystal's structure and ground state.", "In r²SCAN+rVV10, a gap as narrow as this crystal's is often half the real one, or less."]}, "run_times": {"this_property": ["r²SCAN single point, 2 runs (12 atoms): 15 s (45 k-points) and 22 s (5×5×5 k-mesh) on 4 vCPUs (AMD EPYC).", "r²SCAN single point with band energies (12 atoms, 72 k-points, bands at 73 k-points): 12 s on 16 vCPUs (AMD EPYC).", "r²SCAN single point with band energies, 2 runs (12 atoms, 72 k-points): 17 s (bands at 4 k-points) and 19 s (bands at 8 k-points) on 4 vCPUs (AMD EPYC).", "r²SCAN+SOC single point with band energies, 9 runs (12 atoms, 72 k-points): from 12 s (bands at 27 k-points) to 70 s (bands at 71 k-points) on 16 vCPUs, summing to 5.5 min.", "Gaussian-process model of a hybrid's correction to the bands, 4 runs: 2 s each on 4 vCPUs (AMD EPYC), summing to 8 s.", "HSE06+SOC single point with band energies, 6 runs (12 atoms, 16 k-points, light settings): from 48 s to 1.9 min (both of those: bands at 6 k-points) on 32 vCPUs, summing to 6.8 min.", "BoltzTraP2, band interpolation and Boltzmann transport (12 atoms, 10 bands, 336 irreducible k-points): 9 s on 4 vCPUs (AMD EPYC).", "BoltzTraP2, band interpolation and search for valleys (12 atoms, 10 bands, 336 irreducible k-points): 9 s on 4 vCPUs (AMD EPYC).", "Together these used 5.3 vCPU-hours."]}}